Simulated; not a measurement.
{"formula": "Ag2ICl6", "space_group": "C2/c", "property": "relaxed structure and formation energy", "method": {"name": "r²SCAN+rVV10", "program": "dft", "known_error": "On compounds with a large volume per atom in our tests, it missed measured formation enthalpies by 0.06 eV per atom and volumes by 1.7% on average. Its competing phases and elements may have used any of our builds. Put on one zero, their energies agreed within 0.13 meV per atom in nine of ten, but about one magnetic run in fifty ended in another state."}, "notes": ["The values with spin–orbit coupling rest on a further run, with no atom moved. All the others leave it out.", "The hull is built from a list of measured and predicted phases of these elements, in the same method. Most of those were relaxed by a learned potential and then loosely by DFT, which in a few left the potential's cell as it was.", "In our tests the cohesive energies of 22 transition metals missed by 0.4 eV per atom on average, and a compound carries its elements' errors in proportion.", "The states at the Fermi level are averaged over about 0.1 eV.", "A label such as Cl1 counts that element's sites, in the structure's order.", "The formation energy is relative to fcc Ag, solid I₂ and Cl₂ molecules.", "Our list of phases has no other structure of this formula, so none was compared."], "caution": "Some of these results are doubtful; see the notes after them.", "values": {"formation_energy_eV_per_atom": -0.473, "energy_above_hull_meV_per_atom": 40, "cohesive_energy_eV_per_atom": 2.21, "band_gap_eV": 0.0, "states_at_fermi_level_per_eV_per_atom": 0.36, "unenhanced_sommerfeld_coefficient_mJ_per_K2_per_mol_of_atoms": 0.86, "density_g_per_cm3": 3.68, "volume_Å3_per_atom": 27.82, "magnetic_order": "none", "formation_energy_with_spin_orbit_eV_per_atom": -0.474, "band_gap_with_spin_orbit_eV": 0.0, "states_at_fermi_level_with_spin_orbit_per_eV_per_atom": 0.36, "dimensions_of_bonding": 3, "is_polar": false, "nearest_neighbours_Å": {"Ag–Cl": 2.47, "I–Cl": 2.47}, "neighbours": {"Ag": "6 Cl (4 at 2.47 to 2.55 and 2 at 2.86 to 3.10 Å) [AgCl₆ octahedron, uneven bonds, angles 84 to 100°]", "I": "4 Cl (2 at 2.47 and 2 at 2.60 Å) [ICl₄ square]", "Cl1": "1 I at 2.47 Å and 1 Ag at 2.86 Å (I–Cl–Ag 118°)", "Cl2": "1 Ag at 2.47 Å and 1 I at 2.60 Å (Ag–Cl–I 133°)", "Cl3": "4 Ag (2 at 2.54, 1 at 2.55 and 1 at 3.10 Å)"}, "shortest_distances_of_other_pairs_Å": {"Ag–Ag": 3.73}, "lowest_mixture_of_other_formulas": [{"formula": "ICl3", "space_group": "P-1", "share_of_atoms": 0.444, "formation_energy_eV_per_atom": -0.355, "structure_is_from": "the Materials Project"}, {"formula": "Ag3Cl5", "space_group": "C2/m", "share_of_atoms": 0.296, "formation_energy_eV_per_atom": -0.621, "structure_is_by_analogy": true}, {"formula": "Ag3Cl4", "space_group": "P-1", "share_of_atoms": 0.259, "formation_energy_eV_per_atom": -0.66, "structure_is_by_analogy": true}], "energy_above_that_mixture_meV_per_atom": 40}, "structure": {"cell": {"a": 11.445, "b": 17.313, "c": 5.073, "beta": 94.88}, "sites": [["Ag", "8f", 0.1361, 0.0792, -0.0023], ["I", "4e", 0, 0.6765, 0.25], ["Cl", "8f", 0.1142, 0.4221, 1.0115], ["Cl", "8f", 0.113, 0.2201, 0.0427], ["Cl", "8f", 0.1337, 0.0677, 0.498]], "relaxed_in": "r²SCAN+rVV10", "before_relaxation": {"source": "a calculated one from the Alexandria database", "space_group": "C2/c", "cell": {"a": 12.417, "b": 17.932, "c": 5.168, "beta": 97.09}, "sites": [["Ag", "8f", 0.1407, 0.0785, 0.0014], ["I", "4e", 0, 0.6862, 0.25], ["Cl", "8f", 0.1113, 0.4091, 0.998], ["Cl", "8f", 0.1165, 0.2143, 0.041], ["Cl", "8f", 0.138, 0.0621, 0.5015]]}}, "notes_on_the_results": {"notes": ["DFT reaches this structure both by itself and after a learned potential has taken the relaxation's first steps. No distortion of lower symmetry was looked for, except any that an order of spins or orbitals brings, so the crystal may be unstable against one.", "Through its 6 Cl, Ag shares edges with 5 Ag, and corners with 2 Ag (Ag–Cl–Ag 171°) and 2 I. Through its 4 Cl, I shares corners with 4 Ag.", "The relaxed crystal is itself among the listed phases, one from Alexandria.", "No lower state came from starting with parallel or opposed spins. The first, coarse run had moments, which died in the relaxation.", "By the formula's charges, there are holes on its Ag or its anions, which r²SCAN+rVV10 may spread too far. So the real crystal may have moments or a gap, as most other salts with such holes do in our calculations."]}, "run_times": {"relaxation_and_ground_state": ["The learned potential PET-MAD, first guess at the structure, which DFT may not use (18 atoms): 18 s on 4 vCPUs (AMD EPYC).", "r²SCAN+rVV10 single point, 3 runs (18 atoms): from 11 s (40 k-points, light settings) to 48 s (45 k-points, spin-polarised, light settings) on 4 vCPUs, summing to 76 s.", "r²SCAN+rVV10 single point, 16 runs: from 6 s (18 atoms, 45 k-points, light settings) to 33 s (18 atoms, 45 k-points, spin-polarised, light settings) on 16 vCPUs, summing to 4.9 min.", "r²SCAN+rVV10 relaxation, 3 runs (18 atoms): from 19 s (32 k-points, 7 steps) to 77 s (96 k-points, spin-polarised, 9 steps) on 16 vCPUs, summing to 2.9 min.", "r²SCAN+rVV10 relaxation (18 atoms, 32 k-points, 2 steps): 17 s on 4 vCPUs (Intel Xeon 6975P-C).", "r²SCAN+rVV10 single point with band energies (18 atoms, 96 k-points, bands at 158 k-points): 33 s on 16 vCPUs (AMD EPYC).", "r²SCAN+rVV10 single point with density of states (18 atoms, 45 k-points, 360-point k-mesh for the density of states): 3 s on one H100 GPU.", "r²SCAN+rVV10+SOC single point with density of states (18 atoms, 45 k-points, 360-point k-mesh for the density of states): 81 s on 16 vCPUs (AMD EPYC).", "Together these used 2.7 vCPU-hours and 3 s of an H100."]}}